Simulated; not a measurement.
{"formula": "Li4Cu3O6", "space_group": "Cm", "property": "relaxed structure and formation energy", "method": {"name": "r²SCAN", "program": "dft", "known_error": "On oxides and halides in our tests, it missed measured formation enthalpies by 0.07 eV per atom and volumes by 1% on average. Its competing phases and elements may have used any of our builds. Put on one zero, their energies agreed within 0.13 meV per atom in nine of ten, but about one magnetic run in fifty ended in another state."}, "notes": ["The hull is built from a list of measured and predicted phases of these elements, in the same method. Most of those were relaxed by a learned potential and then loosely by DFT, which in a few left the potential's cell as it was.", "In our tests the cohesive energies of 22 transition metals missed by 0.4 eV per atom on average, and a compound carries its elements' errors in proportion.", "The states at the Fermi level are averaged over about 0.1 eV.", "A label such as Li1 counts that element's sites, in the structure's order.", "The formation energy is relative to bcc Li, fcc Cu and O₂ molecules.", "Without a U, r²SCAN can turn an insulating oxide or halide with moments into a metal.", "r²SCAN can give a metal moments that are too large, or that the real one lacks, and can choose the wrong order."], "caution": "Some of these results are doubtful; see the notes after them.", "structure": {"cell": {"a": 10.062, "b": 8.159, "c": 7.19, "beta": 116.83}, "sites": [["Li", "2a", 0, 0, 0], ["Li", "2a", 0.4045, 0, 0.693], ["Li", "4b", 0.0224, 0.3374, 0.0458], ["Li", "4b", 0.2206, 0.1639, 0.2896], ["Li", "4b", 0.3179, 0.3389, 0.6006], ["Cu", "2a", 0.2255, 0, 0.9087], ["Cu", "2a", 0.5159, 0, 0.4204], ["Cu", "4b", 0.0063, 0.1636, 0.416], ["Cu", "4b", 0.2118, 0.3333, 0.8885], ["O", "2a", 0.0822, 0, 0.3146], ["O", "2a", 0.6033, 0, 0.9341], ["O", "2a", 0.7976, 0, 0.8], ["O", "2a", 0.9222, 0, 0.4992], ["O", "4b", 0.1034, 0.3208, 0.3453], ["O", "4b", 0.1394, 0.1638, 0.9938], ["O", "4b", 0.3169, 0.1649, 0.8353], ["O", "4b", 0.4183, 0.1731, 0.4949]], "relaxed_in": "r²SCAN", "before_relaxation": {"source": "a calculated one from the Materials Project", "space_group": "Cm", "cell": {"a": 9.963, "b": 8.181, "c": 7.195, "beta": 117.64}, "sites": [["Li", "2a", 0, 0, 0], ["Li", "2a", 0.4007, 0, 0.6868], ["Li", "4b", 0.0205, 0.3369, 0.0402], ["Li", "4b", 0.2243, 0.1641, 0.2858], ["Li", "4b", 0.3248, 0.3381, 0.6012], ["Cu", "2a", 0.2209, 0, 0.8989], ["Cu", "2a", 0.5222, 0, 0.4204], ["Cu", "4b", 0.013, 0.1634, 0.4168], ["Cu", "4b", 0.2083, 0.333, 0.8805], ["O", "2a", 0.0882, 0, 0.3136], ["O", "2a", 0.6029, 0, 0.9324], ["O", "2a", 0.7952, 0, 0.7935], ["O", "2a", 0.9329, 0, 0.5077], ["O", "4b", 0.1068, 0.3211, 0.3403], ["O", "4b", 0.1369, 0.1643, 0.9881], ["O", "4b", 0.313, 0.1652, 0.8249], ["O", "4b", 0.4253, 0.173, 0.4969]]}}, "values": {"formation_energy_eV_per_atom": -1.37, "energy_above_hull_meV_per_atom": 17, "cohesive_energy_eV_per_atom": 4.07, "band_gap_eV": 0.0, "states_at_fermi_level_per_eV_per_atom": 0.16, "unenhanced_sommerfeld_coefficient_mJ_per_K2_per_mol_of_atoms": 0.39, "density_g_per_cm3": 3.96, "volume_Å3_per_atom": 10.13, "magnetic_order": "ferromagnetic", "kind_of_order_is_decided_in_this_method": false, "net_moment_μB_per_formula_unit": 1.0, "dimensions_of_bonding": 3, "is_polar": true, "nearest_neighbours_Å": {"Cu–O": 1.82, "Li–O": 1.87}, "neighbours": {"Li1 and Li3": "4 O at 1.89 to 2.03 Å [LiO₄, with angles of 86 to 129°]", "Li2 and Li5": "5 O at 1.97 to 2.21 Å [LiO₅ square pyramid]", "Li4": "4 O (1 at 1.87, 2 at 1.90 and 1 at 2.00 Å) [LiO₄, with angles of 85 to 130°]", "Cu1 and Cu3": "4 O at 1.82 to 1.84 Å [CuO₄ square, angles 86 to 94°]", "Cu2": "4 O (2 at 1.91 and 2 at 1.93 Å) [CuO₄ square, angles 83 to 100°]", "Cu4": "4 O (1 at 1.86, 2 at 1.87 and 1 at 1.88 Å) [CuO₄ square, angles 84 to 96°]", "O1, O2, O3, O5, O6 and O8": "2 Cu at 1.82 to 1.93 Å and 3 Li at 1.87 to 2.12 Å", "O4": "2 Cu at 1.82 Å (94° apart) and 2 Li at 2.01 Å", "O7": "2 Cu at 1.84 and 1.88 Å and 3 Li (1 at 1.93, 1 at 2.11 and 1 at 2.21 Å)"}, "shortest_distances_of_other_pairs_Å": {"Li–Li": 2.43, "Li–Cu": 2.62, "Cu–Cu": 2.67}, "lowest_mixture_of_other_formulas": [{"formula": "Li3CuO3", "space_group": "P4_2/mnm", "share_of_atoms": 0.538, "formation_energy_eV_per_atom": -1.626, "structure_is_from": "the Materials Project"}, {"formula": "LiCuO2", "space_group": "P2_1/c", "share_of_atoms": 0.308, "formation_energy_eV_per_atom": -1.28, "structure_is_from": "OQMD"}, {"formula": "CuO", "space_group": "C2/c", "share_of_atoms": 0.154, "formation_energy_eV_per_atom": -0.771, "structure_is_from": "the Materials Project"}], "energy_above_that_mixture_meV_per_atom": 17}, "notes_on_the_results": {"notes": ["DFT reaches this structure both by itself and after a learned potential has taken the relaxation's first steps. No distortion of lower symmetry was looked for, except any that an order of spins or orbitals brings, so the crystal may be unstable against one.", "Through its 4 to 5 O, each Li shares edges with 2 to 4 Li and 1 to 2 Cu, and corners with 2 to 4 Li (Li–O–Li 84 to 136°) and 6 Cu. Through their 4 O, Cu1 and Cu4 each share edges with 2 Li and 2 Cu, and corners with 8 Li. Through its 4 O, Cu2 shares edges with 1 Li and 2 Cu, and corners with 10 Li. Through its 4 O, Cu3 shares edges with 2 Li and 2 Cu, and corners with 7 Li.", "Learned potentials relaxed some other structures of this formula and put them higher, and DFT didn't calculate them, so one may still be lower.", "The magnetic order is undecided, since the lowest states are too close to rank with confidence.", "Its Fermi level lies about 0.5 eV above a gap of about 0.3 eV, with 2 electrons between them for every 26 atoms."]}, "run_times": {"relaxation_and_ground_state": ["The learned potential PET-MAD, first guess at the structure, which DFT may not use (26 atoms): 15 s on 4 vCPUs (AMD EPYC).", "r²SCAN single point, 3 runs (26 atoms): from 15 s (75 k-points, light settings) to 23 s (36 k-points, spin-polarised) on 4 vCPUs (AMD EPYC), summing to 60 s.", "r²SCAN single point, 23 runs (spin-polarised): from 8 s (26 atoms, 72 k-points, light settings) to 9.4 min (104 atoms, 96 k-points) on 16 vCPUs, summing to 27 min.", "r²SCAN relaxation, 2 runs (26 atoms, spin-polarised): 47 s (60 k-points, 6 steps) and 1.9 min (144 k-points, 10 steps) on 16 vCPUs (Intel Xeon).", "r²SCAN single point with band energies, 3 runs (26 atoms, 384 k-points, spin-polarised): from 1.8 min (bands at 15 k-points) to 3.1 min (bands at 222 k-points) on 16 vCPUs (Intel Xeon), summing to 6.8 min.", "Together these used 9.7 vCPU-hours."]}}